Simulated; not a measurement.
{"formula": "FeSnF4", "space_group": "P2_1/c", "property": "effective masses", "method": {"name": "r²SCAN+U without spin–orbit coupling or phonons, as the bare bands' conductivity masses, averaged over each edge's carriers at 300 K", "program": "The DFT code and BoltzTraP2 26.3.1"}, "notes": ["A carrier's mass is the harmonic mean over directions.", "The distance to the next band is the least at one k-point, among the states within 0.1 eV of the edge.", "Spin–orbit coupling on its heavy atoms can change the masses markedly.", "The moments are held in their order, which a real crystal may have lost at 300 K. Another order, even of nearly the same energy, can halve or double a heavy mass.", "These masses can depend strongly on the U, and with the same U two codes differed by a quarter in one of our tests. Real carriers in such a crystal may hop as small polarons, which are left out.", "Coordinates of k are in the reciprocal axes of the conventional cell.", "The remaining notes are on the crystal's structure and ground state.", "In our tests on five chlorides and bromides, the gap in r²SCAN with a U was up to 1.5 eV too narrow. We have tested no fluoride, whose gap may be several eV too narrow.", "r²SCAN+U can choose the wrong magnetic order, or give one to a crystal that really has none."], "caution": "Some of these results are doubtful; see the notes after them.", "structure": {"cell": {"a": 5.449, "b": 5.648, "c": 5.479, "beta": 92.49}, "sites": [["Fe", "2a", 0, 0, 0], ["Sn", "2d", 0.5, 0, 0.5], ["F", "4e", 0.1512, 0.1925, 0.7052], ["F", "4e", 0.3171, 0.6431, 0.6147]], "relaxed_in": "r²SCAN+U (U = 2.5 eV on Fe)", "starting_structure": "a calculated one from the Alexandria database"}, "values": {"electron_mass_mₑ": 0.64, "electron_masses_by_direction_mₑ": {"at 4° from the normal to the bc plane": 0.53, "at 4° from c": 0.7, "along b": 0.71}, "electron_density_of_states_mass_mₑ": 0.63, "effective_density_of_conduction_states_at_300_K_per_cm3": 1.3e+19, "conduction_bottom_at": "zone-boundary point k = (0.5, 0, 0)", "distance_to_the_next_conduction_band_of_its_spin_eV": 0.99, "hole_mass_mₑ": 5.7, "hole_masses_by_direction_mₑ": {"at 5° from a": 4.7, "along b": 5.0, "at 5° from the normal to the ab plane": 9.0}, "hole_density_of_states_mass_mₑ": 5.0, "effective_density_of_valence_states_at_300_K_per_cm3": 2.8e+20, "valence_top_at": "zone-boundary point k = (0.5, 0.5, −0.5)", "distance_to_the_next_valence_band_of_its_spin_eV": 0.94}, "ground_state": {"method": "r²SCAN+U", "program": "dft", "energy_above_hull_meV_per_atom": 102, "magnetic_order": "antiferromagnetic"}, "notes_on_the_results": {"notes": ["The remaining notes are on the crystal's structure and ground state.", "Another structure of this formula, one from Alexandria in space group P-1, lies 84 meV per atom below the crystal."], "on_the_method": {"known_error": "We have no test on magnets or on bands as narrow as its holes', whose masses depend strongly on the functional and the U, and whose real carriers often hop as small polarons."}}, "run_times": {"this_property": ["r²SCAN+U single point with band energies, 5 runs (12 atoms, 250 k-points, spin-polarised): from 24 s (bands at 261 k-points) to 32 s (bands at 320 k-points) on 16 vCPUs (AMD EPYC), summing to 2.4 min.", "BoltzTraP2, band interpolation and Boltzmann transport (12 atoms, 4 bands, 685 irreducible k-points): 11 s on 4 vCPUs (AMD EPYC).", "Together these used 38 vCPU-minutes."]}}